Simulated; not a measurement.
{"fragment": "NH2NH", "formula": "H3N2", "covered_by": "(MeCp)*, 2 in the cell, or 1.2 a nm²", "abbreviations": {"MeCp": "methylcyclopentadienyl, C6H7"}, "face": "Ir(111)", "about": "Part of a network of reactions for the thermal atomic layer deposition of Ir on itself. The slab was cut from the crystal at rev-vdW-DF2's lattice (a = 3.859 Å), and is 11.1 Å thick, with its lowest 67% of atoms held. In rev-vdW-DF2's tests of this slab with Cl, CO and an adatom, a finer k-mesh than the energies' moved an energy of adsorption by up to 0.02 eV (1.0%), a wider cell (where the site was the same) by 0.05 eV (2.3%), and more held layers by 0.06 eV (2.9%), where the percentages are of those energies' mean size.", "method": "Plane-wave PAW DFT in our DFT code. rev-vdW-DF2 made the structures and vibrations, from starts that learned potentials proposed, and r²SCAN+rVV10, optB88-vdW and RPBE are single points on those structures. optB88-vdW is close kin to rev-vdW-DF2, so their agreement shows little. RPBE has no dispersion, so it binds large fragments too weakly, to the slab and to each other. A star marks what is adsorbed. Energies are electronic, with no zero-point energy unless they say so. PET-MAD ran with D3 dispersion. The slab is Ir150, with its lowest 100 atoms held, in a cell of 1.61 nm² by 27.5 Å, with a dipole correction. Its k-mesh is 2×2 shifted for structures and 3×3 shifted for energies, which are extrapolated from a Gaussian smearing of 0.2 eV. Each energy had a search for lower electronic states. rev-vdW-DF2's also tested for a magnet, and the other methods have spin only where it found one. In a bond or a structure the slab's atoms are marked (s) and the layer's (l), and z is from the slab's highest atom under the layer alone. Atoms count as bonded within 1.22 times the sum of their covalent radii plus 0.1 Å, and hollows of different stacking aren't told apart. Wavenumbers are with the slab held still, so by the reduced mass the stretch of a bond to one of its atoms is too low, by up to about half where that atom is much the lighter. The layer is held still too, so the stretch of a heavy atom's bond to one of its light atoms can be several times too low. The layer's copies are spectators, and whatever the equation names is added to them. Every structure has that same count, which stay whole on the slab but are arranged anew, and its energy is taken against the layer alone, as its own search arranged it, which needn't be the lowest way. What is added can squeeze the spectators into the rest of a small cell, which can cost more than on a wide face at this coverage. Only a metal atom that is added, bare or in a complex, may bond to spectators, and not if one of its ligands is their like. Any other bond to one counts as another species, and so as another step. Whether such a layer would form, or last at a process's temperature, isn't tested here.", "the_layer_alone_in_rev-vdW-DF2": {"copies_by_their_bonds": {"C to 1 Ir (×5)": 2}}, "known_errors": ["Against 9 binding energies of H, O and small molecules on Ru, Rh and Ir, derived from measurements, the mean absolute error was 0.33 eV (29% of the mean size) in rev-vdW-DF2, 0.49 (43%) in r²SCAN+rVV10, 0.33 (29%) in optB88-vdW and 0.29 (25%) in RPBE. In rev-vdW-DF2, all of them were too strong. RPBE's error is mostly that of NH₃ and two alkanes, which it binds too weakly or not at all. In rev-vdW-DF2, 7 differences between them of over 0.2 eV (0.61 on average) were 25% off, and 100% had the right sign. So rev-vdW-DF2 missed our pass mark (0.2 eV and 25%, with differences under 50% off and 85% right in sign). Trends between faces are barely tested. No measured case had a halogen, a precursor or a large ligand, or was on Mo or a compound.", "That check is of clean faces. Among spectators only two values were checked, water's binding among O on Ru and CO's barrier to burning among O on Rh (with 0.44 of a layer, against the measured 0.5), and the mean absolute error was 0.18 eV (20% of the mean size) in rev-vdW-DF2, 0.33 (37%) in r²SCAN+rVV10, 0.18 (21%) in optB88-vdW and 0.27 (30%) in RPBE. These are too few for a pass.", "A lower arrangement may exist. A fragment that is no step's reactant has seldom had such a start.", "Of 161 random states and tops on covered faces, a search twice as long from another seed found one lower by over 0.1 eV for 29 (18%), by 1.12 eV at most, and only a higher one for 25. It found one for 1 of the 2 that had none.", "In 14 random cases with no spin in the narrower cells, VASP's r²SCAN+rVV10 gave the saddles' heights over their two ends within 0.008 eV of this program's on average (1.0% of their mean size), and 0.04 eV at worst."], "search": "The learned potential PET-MAD relaxed 73 starts, and then 32 changes to the lowest. Some were set aside, as it bonded to a spectator (1 start). Another learned potential relaxed the lowest again. DFT relaxed 4 of the proposed structures.", "reaction": "2 NH3(g) → NH2NH* + 1.5 H2(g)", "its_energy_eV": {"covered": {"rev-vdW-DF2": 0.68, "r²SCAN+rVV10": 0.62, "optB88-vdW": 0.73, "RPBE": 1.76, "range": "1.14 eV, 120% of their mean size (0.11 eV without RPBE)", "signs": "agree"}, "clean": {"rev-vdW-DF2": 0.34, "r²SCAN+rVV10": 0.27, "optB88-vdW": 0.41, "RPBE": 1.41}}, "rise_from_the_clean_face_eV": {"rev-vdW-DF2": 0.33, "r²SCAN+rVV10": 0.35, "optB88-vdW": 0.33, "RPBE": 0.35, "range": "0.02 eV, 6% of their mean size (0.02 eV without RPBE)", "signs": "agree"}, "in_rev-vdW-DF2": {"bonded": "N to 2 Ir; N to 1 Ir", "bonded_on_the_clean_face": "N to 2 Ir; N to 1 Ir", "bonds_to_the_slab_Å": {"N1–Ir(s)": [2.1, 2.11], "N3–Ir(s)": [2.15]}, "own_bonds_Å": {"N1–H2": 1.03, "N1–N3": 1.45, "N3–H4": 1.03, "N3–H5": 1.03}, "bader_charge_e": -0.15, "bader_charges_e": {"N1": -0.65, "H2": 0.38, "N3": -0.65, "H4": 0.38, "H5": 0.39}, "work_function_eV": {"the_layer_alone": 4.43, "with_it": 3.88}, "wavenumbers_cm-1": "208 255 362 403 512 672 744 882 1037 1190 1273 1529 3254 3321 3356", "to_the_nearest_spectators_Å": ["H4–H(l) 3.24", "H2–H(l) 4.49"], "structure_Å": "N1 0.00 0.00 1.46; H2 -0.54 -0.32 2.28; N3 1.22 0.69 1.84; H4 1.01 1.55 2.38; H5 1.86 0.07 2.34; Ir(s) 0.43 -1.32 -0.12; Ir(s) -0.93 1.04 -0.12; Ir(s) 1.88 1.10 -0.16; H(l) -0.25 4.53 2.42; H(l) -4.33 2.04 2.79"}, "notes": ["Some of the clean face's values are from a cell of another width."], "run_times": ["a search for a fragment's layers with the learned potential PET-MAD (241 atoms): 2,875 s on 16 vCPUs (AMD EPYC).", "anneals by molecular dynamics, and relaxations with a learned potential, and not DFT (176 atoms): 143 s on one shared H100.", "relaxations with a learned potential, and not DFT, 2 runs (176 to 181 atoms): 1 s each on one shared H100.", "rev-vdW-DF2 relaxation of a slab in our DFT code, 8 runs (176 to 181 atoms): 231 to 769 s each on 16 vCPUs (AMD EPYC, Intel Xeon).", "a run of our DFT code that needed more memory, 3 runs (176 to 181 atoms): 239 to 1,268 s each on 16 vCPUs (AMD EPYC, Intel Xeon).", "rev-vdW-DF2 single point on a slab in our DFT code, with a search for lower electronic states, 3 runs (176 to 181 atoms): 678 to 2,517 s each on 32 vCPUs (AMD EPYC, Intel Xeon).", "a search for a fragment's poses with the learned potential PET-MAD (155 atoms): 310 s on 16 vCPUs (Intel Xeon).", "a search for a fragment's poses among spectators with the learned potential PET-MAD (181 atoms): 933 s on 16 vCPUs (Intel Xeon).", "r²SCAN+rVV10 single point on a slab in our DFT code, with a search for lower electronic states, 2 runs (176 to 181 atoms): 630 to 931 s each on 16 vCPUs (AMD EPYC).", "optB88-vdW single point on a slab in our DFT code, with a search for lower electronic states, 2 runs (176 to 181 atoms): 334 to 737 s each on 16 vCPUs (Intel Xeon).", "RPBE single point on a slab in our DFT code, with a search for lower electronic states, 2 runs (176 to 181 atoms): 196 to 704 s each on 16 vCPUs (AMD EPYC, Intel Xeon).", "rev-vdW-DF2 single point on a slab in our DFT code, with a search for lower electronic states (176 atoms): 246 s on 16 vCPUs (AMD EPYC).", "rev-vdW-DF2 force constants of an adsorbate by finite differences in our DFT code (181 atoms): 1,654 s on 16 vCPUs (AMD EPYC)."]}